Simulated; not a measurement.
{"formula": "La2RuZn6", "space_group": "C2/m", "property": "relaxed structure and formation energy", "method": {"name": "r²SCAN", "program": "dft", "known_error": "On alloys and other crystals with few anions or none in our tests, it missed measured formation enthalpies by 0.05 eV per atom and volumes by 1.5% on average. Its competing phases and elements may have used any of our builds. Put on one zero, their energies agreed within 0.13 meV per atom in nine of ten, but about one magnetic run in fifty ended in another state."}, "notes": ["DFT took every step of the relaxation. No distortion of lower symmetry was looked for, except any that an order of spins or orbitals brings, so the crystal may be unstable against one.", "The hull is built from a list of measured and predicted phases of these elements, in the same method. Most of those were relaxed by a learned potential and then loosely by DFT, which in a few left the potential's cell as it was.", "In our tests the cohesive energies of 22 transition metals missed by 0.4 eV per atom on average, and a compound carries its elements' errors in proportion.", "The states at the Fermi level are averaged over about 0.1 eV.", "A label such as Zn1 counts that element's sites, in the structure's order.", "The formation energy is relative to double hcp La, hcp Ru and hcp Zn.", "Our list of phases has no other structure of this formula, so none was compared."], "caution": "Some of these results are doubtful; see the notes after them.", "values": {"formation_energy_eV_per_atom": -0.286, "energy_above_hull_meV_per_atom": 84, "cohesive_energy_eV_per_atom": 2.84, "band_gap_eV": 0.0, "states_at_fermi_level_per_eV_per_atom": 0.37, "unenhanced_sommerfeld_coefficient_mJ_per_K2_per_mol_of_atoms": 0.86, "density_g_per_cm3": 7.34, "volume_Å3_per_atom": 19.38, "magnetic_order": "none", "dimensions_of_bonding": 3, "is_polar": false, "nearest_neighbours_Å": {"Ru–Zn": 2.54, "La–Zn": 3.08}, "neighbours": {"La": "12 Zn at 3.08 to 3.42 Å, 1 Ru at 3.10 Å and 2 La at 3.75 Å", "Ru": "6 Zn (4 at 2.54 and 2 at 2.58 Å) and 2 La at 3.10 Å", "Zn1": "1 Ru at 2.58 Å, 7 Zn (5 at 2.59 to 2.92 and 2 at 3.28 Å) and 4 La (1 at 3.17, 1 at 3.25 and 2 at 3.42 Å) [1 more Ru at 3.40 Å]", "Zn2": "1 Ru at 2.54 Å, 6 Zn (4 at 2.56 to 2.92 and 2 at 3.28 to 3.33 Å) and 4 La at 3.08 to 3.25 Å"}, "lowest_mixture_of_other_formulas": [{"formula": "LaZn4", "space_group": "Cmcm", "share_of_atoms": 0.556, "formation_energy_eV_per_atom": -0.372, "structure_is_from": "the Materials Project"}, {"formula": "LaRuZn2", "space_group": "Pnma", "share_of_atoms": 0.444, "formation_energy_eV_per_atom": -0.367, "structure_is_by_analogy": true}], "energy_above_that_mixture_meV_per_atom": 84, "lower_form_from_a_second_start": {"space_group": "C2/m", "cell": {"a": 8.622, "b": 6.135, "c": 6.392, "beta": 97.67}, "sites": [["La", "4i", 0.3154, 0, 0.1176], ["Ru", "2a", 0, 0, 0], ["Zn", "4i", 0.1267, 0, 0.659], ["Zn", "8j", 0.1077, 0.2892, 0.3655]]}}, "structure": {"cell": {"a": 10.308, "b": 6.394, "c": 5.361, "beta": 99.26}, "sites": [["La", "4i", 0.3017, 0, 0.17], ["Ru", "2a", 0, 0, 0], ["Zn", "4i", 0.1277, 0, 0.6247], ["Zn", "8j", 0.0758, 0.2995, 0.2984]], "relaxed_in": "r²SCAN", "before_relaxation": {"source": "a calculated one from the Alexandria database", "space_group": "C2/m", "cell": {"a": 9.757, "b": 6.28, "c": 5.777, "beta": 97.1}, "sites": [["La", "4i", 0.312, 0, 0.1537], ["Ru", "2a", 0, 0, 0], ["Zn", "4i", 0.1447, 0, 0.6483], ["Zn", "8j", 0.0879, 0.2878, 0.3255]]}}, "notes_on_the_results": {"notes": ["Started from a learned potential's guess instead, DFT relaxes the crystal into another form, with space group C2/m and 18.62 Å³ per atom, which is 8 meV per atom lower, and which the energy above the hull doesn't count.", "Neighbours in that form: La has 3 Ru (1 at 2.72 and 2 at 3.58 Å), 11 Zn at 3.08 to 3.53 Å and 3 La (2 at 3.53 and 1 at 3.70 Å). Ru has 6 Zn (2 at 2.57 and 4 at 2.98 Å) and 6 La (2 at 2.72 and 4 at 3.58 Å) [distorted icosahedron]. Zn1 has 1 Ru at 2.57 Å, 7 Zn at 2.57 to 2.78 Å and 3 La (1 at 3.16 and 2 at 3.39 Å). Zn2 has 6 Zn at 2.57 to 2.84 Å, 1 Ru at 2.98 Å and 4 La (2 at 3.08 to 3.10 and 2 at 3.49 to 3.53 Å).", "The other values and the later notes are of the crystal, and not of that form.", "No lower state came from starting with parallel or opposed spins."]}, "run_times": {"relaxation_and_ground_state": ["The learned potential PET-MAD, first guess at the structure, which DFT may not use (9 atoms): 14 s on 4 vCPUs (AMD EPYC).", "r²SCAN single point, 10 runs (9 atoms): from 12 s (192 k-points, light settings) to 33 s (192 k-points, spin-polarised, light settings) on 4 vCPUs (AMD EPYC), summing to 3.2 min.", "r²SCAN single point, 13 runs: from 9 s (9 atoms, 216 k-points, spin-polarised, light settings) to 19 s (18 atoms, 126 k-points, spin-polarised, light settings) on 16 vCPUs (AMD EPYC), summing to 2.8 min.", "r²SCAN relaxation, 3 runs (9 atoms): from 11 s (216 k-points, 4 steps) to 22 s (245 k-points, 10 steps) on 16 vCPUs (AMD EPYC), summing to 50 s.", "r²SCAN relaxation (9 atoms, 84 k-points, 4 steps): 15 s on 4 vCPUs (AMD EPYC).", "r²SCAN single point with band energies (9 atoms, 288 k-points, bands at 370 k-points): 17 s on 16 vCPUs (AMD EPYC).", "Together these used 77 vCPU-minutes."]}}